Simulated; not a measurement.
{"formula": "Na3VBr6", "space_group": "C2", "property": "magnetic ground state among collinear orders", "method": {"name": "r²SCAN+U+rVV10 (U = 1 eV on V)", "program": "dft", "known_error": "On oxides and halides with a U in our tests, it told rightly whether a magnet has a net moment or is an antiferromagnet in 158 of 184, missed measured ordered moments by 0.3 μB on average, and gave an order to 10 of 11 that really have none. Its competing phases and elements may have used any of our builds. Put on one zero, their energies agreed within 0.13 meV per atom in nine of ten, but about one magnetic run in fifty ended in another state."}, "notes": ["The moments are spins alone, and a site's is that within a sphere whose radius is about 0.4 of its atom's shortest bond.", "In our tests on five chlorides and bromides, the gap in r²SCAN with a U was up to 1.5 eV too narrow."], "caution": "Some of these results are doubtful; see the notes after them.", "structure": {"cell": {"a": 7.1, "b": 12.073, "c": 6.946, "beta": 110.69}, "sites": [["Na", "2a", 0, 0, 0], ["Na", "2a", 0, 0.331, 0], ["Na", "2b", 0, 0.8427, 0.5], ["V", "2a", 0, 0.664, 0], ["Br", "4c", 0.2159, 0.6644, 0.7719], ["Br", "4c", 0.2283, 0.813, 0.2319], ["Br", "4c", 0.2299, 0.5143, 0.233]], "relaxed_in": "r²SCAN+U+rVV10 (U = 1 eV on V)", "starting_structure": "a calculated one, made by putting other elements into a structure from the Materials Project or the Crystallography Open Database and relaxing it with the learned potential PET-OMat"}, "values": {"magnetic_order": "ferromagnetic", "kind_of_order_is_decided_in_this_method": false, "net_moment_μB_per_formula_unit": 2.0, "magnetisation_T": 0.084, "site_moments_μB": {"V": 1.86}, "list_of_orders": [{"order": "spins opposed in all of the V–V pairs at 6.95 Å and half at 7.00 Å", "energy_meV_per_magnetic_atom": -0.1}, {"order": "spins opposed in all of the V–V pairs at 6.95 Å and all at 7.00 Å", "energy_meV_per_magnetic_atom": -0.1}, {"order": "spins opposed in all of the V–V pairs at 6.95 Å and none at 7.00 Å", "energy_meV_per_magnetic_atom": 0.0}, {"order": "parallel spins", "energy_meV_per_magnetic_atom": 0}]}, "ground_state": {"method": "r²SCAN+U+rVV10", "program": "dft", "energy_above_hull_meV_per_atom": 33}, "notes_on_the_results": {"notes": ["By their coarse meshes of k-points, the list's energies can be several meV off.", "The lowest orders that were compared lie within 1 meV per magnetic atom of each other, so in this method the crystal would order only below about 10 K, if at all, unless other pairs of spins couple more strongly.", "The magnetic order is undecided, since the lowest states are too close to rank with confidence. One of them has opposed spins and no net moment, and the values are for another.", "No state is clearly lower than this one, of those found from seven collinear starts. The list's distances and energies, per V, are from rougher runs with fewer k-points, on the structure relaxed from parallel spins. With the full k-points, and relaxed only where that promised a gain, the best other state lies 0.1 meV per V lower. That is so slight that parallel spins are shown by convention. The gap depends on the order: in r²SCAN+U+rVV10 and on the same k-points, another state, with opposed spins and no net moment, has a gap that is 0.20 eV wider. The list leaves out further states, from +0.1 up.", "The electrons with a U may settle in several states, and this is the lowest that a search found in this cell."]}}